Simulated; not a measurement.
{"formula": "Mn2Se3S", "space_group": "Pm", "property": "magnetic ground state among collinear orders", "method": {"name": "r²SCAN+rVV10", "program": "dft", "known_error": "On metals of V to Ni other than oxides and halides in our tests, it told rightly whether a magnet has a net moment or is an antiferromagnet in 82 of 96, made strong magnets' net moments 14% too large on average, and gave moments to 13 of 22 that have no magnetic order. Its competing phases and elements may have used one too. Put on one zero, their energies agreed within 0.13 meV per atom in nine of ten, but about one magnetic run in fifty ended in another state."}, "notes": ["The moments are spins alone, and a site's is that within a sphere whose radius is about 0.4 of its atom's shortest bond.", "A label such as Mn1 counts that element's sites, in the structure's order.", "The polarisation is averaged over about 0.1 eV.", "Moments that are too large can reverse the polarisation's sign, as they do in iron.", "In our tests, without rVV10, r²SCAN made most magnetic metals' net moments too large, a few by over half. A weak moment can be several times too large, and even a large one may not be real.", "Without a U, r²SCAN+rVV10 can turn an insulating sulfide or selenide with moments into a metal, as r²SCAN did GaV₄S₈ in our tests, though most such metals had no gap in HSE06 either.", "r²SCAN's large moments on Mn made several metals' volumes over 5% too large in our tests."], "caution": "Some of these results are doubtful; see the notes after them.", "values": {"magnetic_order": "ferromagnetic", "kind_of_order_is_decided_in_this_method": true, "net_moment_μB_per_formula_unit": 6.02, "magnetisation_T": 0.58, "site_moments_μB": {"Mn1": 3.22, "Mn2": 3.17, "Se1": -0.16, "Se2": -0.16, "Se3": -0.19, "S": -0.1}, "spin_polarisation_at_fermi_level_percent": 82, "list_of_orders": [{"order": "parallel spins", "energy_meV_per_magnetic_atom": 0}, {"order": "spins opposed in none of the Mn1–Mn2 pairs at 3.45 Å, none at 3.59 Å and all of the Mn1–Mn1 pairs at 5.65 Å", "energy_meV_per_magnetic_atom": 14.7}, {"order": "spins opposed in all of the Mn1–Mn2 pairs at 3.45 Å, none at 3.59 Å and none of the Mn1–Mn1 pairs at 5.65 Å", "energy_meV_per_magnetic_atom": 17.4}]}, "structure": {"cell": {"a": 6.096, "b": 3.516, "c": 5.659, "beta": 89.89}, "sites": [["Mn", "1a", 0, 0, 0], ["Mn", "1b", 0.4875, 0.5, 0.0035], ["Se", "1a", 0.3278, 0, 0.2588], ["Se", "1a", 0.6595, 0, 0.7569], ["Se", "1b", 0.8257, 0.5, 0.2458], ["S", "1b", 0.1624, 0.5, 0.7825]], "relaxed_in": "r²SCAN+rVV10", "starting_structure": "a calculated one from the Open Quantum Materials Database"}, "ground_state": {"method": "r²SCAN+rVV10", "program": "dft", "energy_above_hull_meV_per_atom": 4}, "notes_on_the_results": {"notes": ["By their coarse meshes of k-points, the list's energies can be several meV off.", "This is the lowest state found from 17 collinear starts. The list's distances and energies, per Mn, are from rougher runs with fewer k-points, on the structure relaxed from parallel spins. With the two compared states relaxed and with the full k-points, the best other state of short period lies 9.7 meV per Mn higher. An order that turns over less often, as with two layers up and two down, or unevenly, as with one spin in four, lies closer to parallel spins, at +4.4 meV per Mn with the full k-points, but isn't counted as the best other state. The list leaves out further states, from +21 up.", "It isn't a half-metal: the minority spin has a gap of 0.37 eV, but the Fermi level lies 0.13 eV below it."]}}